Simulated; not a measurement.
{"material": "LiC6", "space_group": "P6/mmm (191)", "method": "Plane-wave PAW DFT in our DFT code, on a perfect, fully ordered crystal, which may really be disordered, or stable only at another pressure or temperature. The main method, r²SCAN, relaxed it at 0 K within its space group, and searched its primitive cell for a lower electronic or magnetic state. Its Fermi surface is in r²SCAN, PBEsol, LAK (the meta-GGA of Lebeda, Aschebrock and Kümmel) and HSE06, all from that structure and any moments, with no further search. Spin–orbit coupling is left out unless it's named. The interpolated bands were cut into sheets at a row of energies, for a thermal mean at 295 K, and Chambers's formula was summed over the electrons' semiclassical orbits on them, without magnetic breakdown. Except in any section on phonons, the scattering isn't calculated. Every state is assumed to have either the same mean free path λ or the same relaxation time, whose size then cancels from the weak-field Hall coefficient.", "definitions": "The Hall tensor R is that of E = (R B) × J, and is negative for electrons. Its mean is a third of its trace. The Hall density is 1/|eR|, from that mean, and counts the carriers only for a single round pocket. ρλ is the resistivity times an equal path, and its mean is that of the mean conductivity. The Hall mobility is the size of the mean R over the mean resistivity, so in an anisotropic metal it mixes directions. It's left out where the anisotropy is extreme, or puts it above the mobility for every choice of axes. The ballistic conductance is per area of the named plane. x lies along a, y in the plane of a and b, and z at right angles to both.", "tests": "Our tests, as shares of a Hall tensor's largest component (or of 0.5e-10 m³/C, if that is more), for assumed scattering: in the main method, finer meshes and sheets moved about 4,000 metals' tensors at 0 K by a median 0.3%, about one in 100 by over 10%, and the worst by 56%. Our own sum over the triangles stands in for the orbits where the usual sheets failed, where ρλ differs over tenfold between directions, or where the tensors at 0 and 295 K lie very far apart. In PBEsol, VASP with BoltzTraP2 repeated 131 cells of up to 8 atoms within a median 2.5% for equal paths and 5% for equal times, though a tenth were over about 20% off, and the worst 73%. The finer settings moved the mean transverse magnetoresistance at 100 T nm by a median 0.3% of itself and up to 20%, where it's over 0.001%. HSE06's k-mesh is twice as coarse as the others', and neither it nor the phonons' meshes were tested.", "lab_check": "Our Hall coefficients missed their lab check, which was fixed beforehand for equal paths. In 15 nonmagnetic compounds at room temperature, two of them silicides and none an aluminide, the main method's differed from the measured ones by a median 59%, with one sign wrong, and 5 of 14 elements' signs were wrong too. For equal times the compounds' differed by 57%, with no sign wrong. With the phonons' own scattering they differed by 39%, with no sign wrong, in the 14 that gave a value. Most of the measurements are of films or were read off figures, and three doubtful ones were left out. Other studies of three of our worst misses, which we looked for only afterwards, differ from those used by up to tenfold and lie nearer to ours, so these figures may overstate our errors up to twofold.", "doubts": ["Some of these results are doubtful; see the notes after them."], "with_the_phonons'_scattering": "Its phonons weren't calculated, so its stability is unchecked too.", "Hall_coefficient_at_295_K_for_assumed_scattering_1e-10_m3_C": {"r²SCAN": {"equal_mean_free_paths": {"field along a": -3.87, "field along c": 0.001, "mean": -2.58}, "equal_relaxation_times": {"field along a": -2.73, "field along c": 0.52, "mean": -1.64}}, "PBEsol": {"equal_mean_free_paths": {"field along a": -3.84, "field along c": 0.044, "mean": -2.54}, "equal_relaxation_times": {"field along a": -2.71, "field along c": 0.562, "mean": -1.62}}, "LAK": {"equal_mean_free_paths": {"field along a": -3.86, "field along c": -0.028, "mean": -2.58}, "equal_relaxation_times": {"field along a": -2.73, "field along c": 0.477, "mean": -1.66}}, "HSE06": {"equal_mean_free_paths": {"field along a": -3.76, "field along c": -0.073, "mean": -2.53}, "equal_relaxation_times": {"field along a": -2.69, "field along c": 0.449, "mean": -1.65}}}, "its_mean_for_equal_paths": {"sign": "All 4 methods with a value have it negative, though they share that assumption.", "range_across_methods_1e-10_m3_C": 0.05, "as_percent_of_their_mean_size": 2.0}, "from_that_mean": {"r²SCAN": {"sign": "as of electrons", "Hall_density_1e22_per_cm3": 2.42, "Hall_density_per_atom": 0.205, "Hall_mobility_for_each_nm_of_path_cm2_V_s": 2.04}, "PBEsol": {"sign": "as of electrons", "Hall_density_1e22_per_cm3": 2.45, "Hall_density_per_atom": 0.207, "Hall_mobility_for_each_nm_of_path_cm2_V_s": 2.02}, "LAK": {"sign": "as of electrons", "Hall_density_1e22_per_cm3": 2.42, "Hall_density_per_atom": 0.204, "Hall_mobility_for_each_nm_of_path_cm2_V_s": 2.04}, "HSE06": {"sign": "as of electrons", "Hall_density_1e22_per_cm3": 2.47, "Hall_density_per_atom": 0.208, "Hall_mobility_for_each_nm_of_path_cm2_V_s": 1.98}}, "by_band_in_r²SCAN_for_equal_paths": {"about": "The bands near the Fermi level, upwards in energy, but for those with next to no part. Two that a screw axis sticks together on a face of the zone count as one.", "bands": [{"percent_of_the_conductivity": 71.3, "part_of_the_mean_Hall_coefficient_1e-10_m3_C": -1.93}, {"percent_of_the_conductivity": 28.7, "part_of_the_mean_Hall_coefficient_1e-10_m3_C": -0.646}]}, "magnetoresistance": {"about": "The rise of the resistivity in a field, in % and to no finer than 0.001, for equal paths. It depends only on the field times the path. A mean is over fields and currents along x, y and z. These values have no lab check.", "transverse_mean": {"r²SCAN": {"100 T nm": 0.52, "1000 T nm": 16.0}, "PBEsol": {"100 T nm": 0.53, "1000 T nm": 16.0}, "LAK": {"100 T nm": 0.5, "1000 T nm": 15.0}, "HSE06": {"100 T nm": 0.5, "1000 T nm": 15.0}}, "longitudinal_mean": {"r²SCAN": {"100 T nm": 0.12, "1000 T nm": 4.9}, "PBEsol": {"100 T nm": 0.12, "1000 T nm": 4.9}, "LAK": {"100 T nm": 0.12, "1000 T nm": 4.9}, "HSE06": {"100 T nm": 0.12, "1000 T nm": 4.9}}, "in_r²SCAN_at_100_T_nm": {"field along x": {"current along x": 0.12, "current along y": 0.22, "current along z": 0.24}, "field along y": {"current along x": 0.22, "current along y": 0.12, "current along z": 0.24}, "field along z": {"current along x": 1.1, "current along y": 1.1, "current along z": 0.13}}}, "Fermi_surface": {"r²SCAN": {"rho_lambda_1e-16_ohm_m2": {"along a": 9.39, "along c": 40.5, "mean": 12.6}, "mean_speed_1e5_m_s": 8.96, "ballistic_conductance_1e15_S_m2": {"(0001)": 0.313, "(10-10)": 0.712, "(11-20)": 0.704, "(10-11)": 0.542}}, "PBEsol": {"rho_lambda_1e-16_ohm_m2": {"along a": 9.42, "along c": 38.9, "mean": 12.6}, "mean_speed_1e5_m_s": 8.51, "ballistic_conductance_1e15_S_m2": {"(0001)": 0.321, "(10-10)": 0.71, "(11-20)": 0.705, "(10-11)": 0.544}}, "LAK": {"rho_lambda_1e-16_ohm_m2": {"along a": 9.42, "along c": 40.9, "mean": 12.7}, "mean_speed_1e5_m_s": 9.04, "ballistic_conductance_1e15_S_m2": {"(0001)": 0.311, "(10-10)": 0.71, "(11-20)": 0.701, "(10-11)": 0.541}}, "HSE06": {"rho_lambda_1e-16_ohm_m2": {"along a": 9.54, "along c": 39.2, "mean": 12.8}, "mean_speed_1e5_m_s": 9.96, "ballistic_conductance_1e15_S_m2": {"(0001)": 0.317, "(10-10)": 0.704, "(11-20)": 0.693, "(10-11)": 0.537}}}, "at_0_K": {"Hall_coefficient_1e-10_m3_C": {"r²SCAN": {"equal_mean_free_paths": {"field along a": -3.86, "field along c": 0.002, "mean": -2.57}, "equal_relaxation_times": {"field along a": -2.73, "field along c": 0.52, "mean": -1.65}}}, "largest_change_of_a_component_with_finer_meshes_and_sheets_in_r²SCAN": {"equal_mean_free_paths": {"1e-10_m3_C": 0.007, "percent_of_the_largest_component": 0.2}, "equal_relaxation_times": {"1e-10_m3_C": 0.002, "percent_of_the_largest_component": 0.1}}}, "second_code": {"method": "VASP 6.6.1's PBEsol bands on the same structure, interpolated by BoltzTraP2 and summed at 295 K by our own code. That interpolation converges slowly where bands cross, so its values on a coarser mesh are given too.", "Hall_coefficient_1e-10_m3_C_from_5625_distinct_k_points": {"equal_mean_free_paths": {"field along a": -3.83, "field along c": 0.048, "mean": -2.54}, "equal_relaxation_times": {"field along a": -2.72, "field along c": 0.559, "mean": -1.63}}, "Hall_coefficient_1e-10_m3_C_from_2413_distinct_k_points": {"equal_mean_free_paths": {"field along a": -3.83, "field along c": 0.048, "mean": -2.54}, "equal_relaxation_times": {"field along a": -2.73, "field along c": 0.557, "mean": -1.64}}, "largest_difference_from_dft's_PBEsol_as_percent_of_its_largest_component": {"equal_mean_free_paths": 0.3, "equal_relaxation_times": 0.3}}, "copper_calculated_likewise": {"Hall_coefficient_at_295_K_1e-10_m3_C": {"with_the_phonons'_scattering": {"r²SCAN": -0.399, "PBEsol": -0.389, "RPBE": -0.477}, "equal_mean_free_paths": {"r²SCAN": -0.357, "PBEsol": -0.358, "LAK": -0.35, "HSE06": -0.375}, "equal_relaxation_times": {"r²SCAN": -0.452, "PBEsol": -0.453, "LAK": -0.444, "HSE06": -0.472}}, "transverse_magnetoresistance_at_100_T_nm_percent": {"r²SCAN": 0.027, "PBEsol": 0.027, "LAK": 0.027, "HSE06": 0.028}}, "structure_in_r²SCAN": {"conventional_cell": {"lengths_A": [4.3052, 4.3052, 3.6817], "angles_deg": [90.0, 90.0, 120.0]}, "primitive_vectors_A": [[4.3052, 0.0, 0.0], [-2.1526, 3.7285, 0.0], [0.0, 0.0, 3.6817]], "fractional_sites": [["Li", 0.0, 0.0, 0.0], ["C", 0.3336, 0.0, 0.5], ["C", 0.0, 0.3336, 0.5], ["C", 0.6664, 0.6664, 0.5], ["C", 0.6664, 0.0, 0.5], ["C", 0.0, 0.6664, 0.5], ["C", 0.3336, 0.3336, 0.5]]}, "notes_on_the_results": {"doubts": ["In r²SCAN its ρλ differs 4.3-fold between directions, so a polycrystal's Hall coefficient can lie far from this mean."]}, "run_times": ["r²SCAN relaxation of the crystal, with a search for lower electronic states, in our DFT code (7 atoms): 19 s on 32 vCPUs (AMD EPYC).", "r²SCAN Fermi sheets at 295 K, with their orbits in a magnetic field, in our DFT code (7 atoms): 29 s on 16 vCPUs (AMD EPYC).", "r²SCAN Fermi sheets at 0 K, with their orbits in a magnetic field, in our DFT code, 2 runs (7 atoms): 34 to 35 s each on 16 vCPUs (Intel Xeon).", "PBEsol Fermi sheets at 295 K, with their orbits in a magnetic field, in our DFT code (7 atoms): 52 s on 16 vCPUs (Intel Xeon).", "LAK Fermi sheets at 295 K, with their orbits in a magnetic field, in our DFT code (7 atoms): 37 s on 16 vCPUs (Intel Xeon).", "HSE06 Fermi sheets at 295 K, with their orbits in a magnetic field, in our DFT code (7 atoms): 79 s on 16 vCPUs (Intel Xeon)."]}